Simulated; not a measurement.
{"formula": "MnInCrS4", "space_group": "Imma", "property": "orbital make-up of the electronic states", "method": {"name": "r²SCAN, with Löwdin's projections of the states", "program": "our DFT code", "known_error": "In our tests on 61 crystals, our DFT code and VASP agreed within 0.05 eV on a centre and 1 point on a share nine times in ten, but another choice of orbitals often changes a share by 10 to 60% of itself, and typically moves a centre by 0.1 eV, or by 0.3 for an early metal's d and 0.7 for a metal's p."}, "notes": ["Our DFT code projects the states on free atoms' orbitals, made orthogonal by Löwdin's method, and our own script averages over energy, so counts and shares are approximate.", "A shell's centre is the mean energy of the middle 80% of its filled states, over all its element's atoms, and its marks are the means around their 10% and 90% points. Its count includes its share of the bonds, so a formally empty shell has one too.", "Energies are from the valence-band top, and states are counted down to −12 eV, or −17 for In 5s, In 5p, Cr 3d and S 3p. A shell may have gaps between its marks, so its centre is a mean and needn't be a level. Weight in a distant band can pull a mark far out, and the centre too.", "The shares of the highest filled and the lowest empty state are means over any states that are degenerate with them. Those within 0.3 eV can differ, since a flatter band nearby can outweigh that state.", "The rest of the states lies in shells that aren't named, such as most elements' outer s, or in no orbital, as between the atoms. Most metals' empty p shells aren't projected on, so their neighbours' counts and shares take in part of that weight.", "These states are calculated without spin–orbit coupling, which would split In 5p.", "The remaining notes are on the crystal's structure and ground state.", "r²SCAN can choose the wrong magnetic order, or give one to a crystal that really has none."], "caution": "The crystal's structure or ground state is in some doubt; see the notes after the results.", "values": {"filled_shells": {"Mn 3d": {"electrons_per_atom": 5.3, "centre_eV": -2.58, "lower_mark_eV": -4.1, "upper_mark_eV": -0.8}, "In 5s": {"electrons_per_atom": 0.9, "centre_eV": -6.33, "lower_mark_eV": -13.3, "upper_mark_eV": -2.5}, "In 5p": {"electrons_per_atom": 1.6, "centre_eV": null, "lower_mark_eV": null, "upper_mark_eV": -1.7}, "Cr 3d": {"electrons_per_atom": 4.6, "centre_eV": -2.09, "lower_mark_eV": -4.9, "upper_mark_eV": -0.8}, "S 3p": {"electrons_per_atom": 4.8, "centre_eV": -2.71, "lower_mark_eV": -4.9, "upper_mark_eV": -0.7}}, "shares_within_0.3_eV_of_the_valence_band_top_percent": {"S 3p": 70, "Mn 3d": 18, "Cr 3d": 7, "In 5p": 1, "the rest": 3}, "shares_within_0.3_eV_of_the_conduction_band_bottom_percent": {"Cr 3d": 46, "S 3p": 23, "Mn 3d": 14, "In 5s": 3, "In 5p": 1, "the rest": 13}, "shares_of_the_highest_filled_state_percent": {"S 3p": 76, "Mn 3d": 21, "the rest": 3}, "shares_of_the_lowest_empty_state_percent": {"Cr 3d": 46, "Mn 3d": 20, "S 3p": 14, "In 5s": 2, "In 5p": 2, "the rest": 16}}, "structure": {"cell": {"a": 7.292, "b": 7.422, "c": 10.474}, "sites": [["Mn", "4e", 0, 0.25, 0.6264], ["In", "4a", 0, 0, 0], ["Cr", "4c", 0.25, 0.25, 0.25], ["S", "8h", 0, 0.0265, 0.2493], ["S", "8i", 0.2462, 0.25, 0.0189]], "relaxed_in": "r²SCAN", "starting_structure": "a calculated one from the Materials Project"}, "ground_state": {"method": "r²SCAN", "program": "our DFT code", "energy_above_hull_meV_per_atom": 23, "magnetic_order": "antiferromagnetic"}, "notes_on_the_results": {"notes": ["Part of In 5p lies far down, among the s bands, which pull its lower mark down to −13.0 eV, and can pull its centre too, which comes out at −6.80 eV, so neither is given as a value.", "The remaining notes are on the crystal's structure and ground state.", "Without a U, the gap in r²SCAN of a compound with moments on an open d shell can be several times too narrow."]}, "run_times": {"this_property": ["Our DFT code, r²SCAN single point with density of states (28 atoms, 48 k-points, 384-point k-mesh for the density of states, spin-polarised): 1.7 min on 16 vCPUs (AMD EPYC)."]}}